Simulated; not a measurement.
{"formula": "Cu15AuZn4", "space_group": "P4/mmm", "property": "Mössbauer parameters", "of": {"nucleus": "197Au"}, "method": {"name": "r²SCAN", "program": "dft", "known_error": "Those of linear gold(I) were 11 to 38% too small, and those of square-planar gold(III) up to 1.9 mm/s off, most of all where the measured one is near zero."}, "notes": ["Spin–orbit coupling is left out, which can move the gradients at and beside Au. In our tests it moved some heavy elements' by next to nothing, and Bi's in Bi₂Se₃ by over half.", "The line was fitted to shifts from −1.47 to +2.45 mm/s, so one outside that range may be further off."], "caution": "Some of these results are doubtful; see the notes after them.", "values": {"sites": {"Au": {"isomer_shift_mm_per_s": null, "quadrupole_splitting_mm_per_s": -0.07}}}, "structure": {"cell": {"a": 3.656, "c": 18.172}, "sites": [["Cu", "1a", 0, 0, 0], ["Cu", "2e", 0, 0.5, 0.5], ["Cu", "2g", 0, 0, 0.2053], ["Cu", "2g", 0, 0, 0.4019], ["Cu", "4i", 0, 0.5, 0.1063], ["Cu", "4i", 0, 0.5, 0.3032], ["Au", "1c", 0.5, 0.5, 0], ["Zn", "2h", 0.5, 0.5, 0.2039], ["Zn", "2h", 0.5, 0.5, 0.4014]], "relaxed_in": "r²SCAN", "starting_structure": "a calculated one from the Alexandria database"}, "ground_state": {"method": "r²SCAN", "program": "dft", "energy_above_hull_meV_per_atom": 5, "magnetic_order": "none"}, "notes_on_the_results": {"notes": ["The parameters are for atoms at rest. Velocities are for the γ ray of 77.3 keV. The splitting has the sign of eQVzz, for the ground level's tabulated quadrupole moment Q of +547 mb (Stone, IAEA, INDC(NDS)-0833, 2021).", "At Au the isomer shift comes out as +2.97 mm/s.", "At Au, a coarser mesh of k-points changes the quadrupole splitting by 0.04 mm/s.", "So its gradient, in 10²¹ V/m², isn't given as a value: Vzz = −0.71 along c and η = 0.", "By Löwdin's projections in the DFT code, Au's d orbitals hold 9.75 electrons, and dxy + dx²−y² − (dxz + dyz)/2 − dz² is 0.00, with z along the axis of Vzz. These counts move charge from anions to cations, so they compare only between sites with like neighbours, and to about 0.03 electron. A positive imbalance makes Vzz more positive, but uneven p orbitals, which aren't counted, often outweigh it.", "The isomer shift is against a source in Pt, from the density at the nucleus by a straight line that is fitted to the measured shifts of 12 sites. It misses those by nearly a fifth of their range, so the shift isn't given as a value."]}, "run_times": {"this_property": ["r²SCAN single point with electric field gradients (20 atoms, 864 k-points): 3.0 min on 4 vCPUs (Intel Xeon).", "r²SCAN single point with electric field gradients on a coarser k-mesh as a check (20 atoms, 392 k-points): 43 s on 4 vCPUs (Intel Xeon).", "r²SCAN single point (20 atoms, 900 k-points): 89 s on 16 vCPUs (Intel Xeon).", "Together these used 39 vCPU-minutes."]}}